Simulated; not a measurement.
{"formula": "La4Zn3Si", "space_group": "P4/mmm", "property": "Bader charges", "method": {"name": "r²SCAN, with Bader's analysis of the density", "program": "our DFT code", "known_error": "In our tests on over 100 crystals, our DFT code's and VASP's mean charges of an element differed by 0.01 e in the median, and by about 0.3 e at most, in perchlorates, where our DFT code's match a calculation with all the electrons."}, "notes": ["Sites are numbered by element in the order of the structure's list, and are given only where an element's atoms differ by 0.05 e or more.", "A Bader charge is not an oxidation state: in a salt it's usually smaller, and in an alloy it also counts how the atoms share the space.", "Our own script averages the atoms' charges, and gives any maximum of the density on a bond between two like atoms of a non-metal or metalloid to those atoms.", "Electrons between the atoms, as in an electride, count as an atom's unless the density has a maximum there."], "values": {"mean_charges_e": {"La": 1.17, "Zn": -1.05, "Si": -1.55}, "charges_of_unlike_sites_e": {"La1": 1.12, "La2": 1.23, "Zn1": -1.14, "Zn2": -1.0}, "mean_basin_volumes_Å3": {"La": 25.1, "Zn": 27.6, "Si": 28.2}}, "structure": {"cell": {"a": 3.82, "c": 14.486}, "sites": [["La", "2g", 0, 0, 0.1256], ["La", "2g", 0, 0, 0.3895], ["Zn", "1c", 0.5, 0.5, 0], ["Zn", "2h", 0.5, 0.5, 0.2499], ["Si", "1d", 0.5, 0.5, 0.5]], "relaxed_in": "r²SCAN", "starting_structure": "a calculated one from the Alexandria database"}, "ground_state": {"method": "r²SCAN", "program": "our DFT code", "energy_above_hull_meV_per_atom": 78, "magnetic_order": "none"}, "run_times": {"this_property": ["Our DFT code, r²SCAN single point with Bader charges (8 atoms, 486 k-points): 38 s on 4 vCPUs (Intel Xeon)."]}}